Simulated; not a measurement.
{"formula": "In5Ga6", "space_group": "C2/m", "property": "electric field gradients and quadrupole couplings", "method": {"name": "r²SCAN", "program": "dft", "known_error": "In our tests on 74 crystals, 83 quadrupole couplings of various elements lay typically 10% from the measured ones, and within 25% four times in five, though small ones can be far off."}, "notes": ["The gradients are for atoms at rest. Vzz is the tensor's principal value of largest size. A coupling is the size of eQVzz/h, for the isotope's tabulated quadrupole moment Q (Stone, IAEA, INDC(NDS)-0833, 2021). A site's number counts its element's sites in the structure's order.", "Spin–orbit coupling is left out, which can move the gradients at and beside In. In our tests it moved some heavy elements' by next to nothing, and Bi's in Bi₂Se₃ by over half."], "caution": "Some of these results are doubtful; see the notes after them.", "structure": {"cell": {"a": 6.376, "b": 11.45, "c": 7.025, "beta": 108.57}, "sites": [["In", "2a", 0, 0, 0], ["In", "4g", 0, 0.2745, 0], ["In", "4h", 0, 0.1443, 0.5], ["Ga", "4i", 0.3459, 0, 0.7878], ["Ga", "8j", 0.1547, 0.3769, 0.6845]], "relaxed_in": "r²SCAN", "starting_structure": "a calculated one from the Alexandria database"}, "values": {"sites": {"In1": {"Vzz_1e21_V_per_m2": -6.18, "asymmetry": 0.98, "isotope": "115In", "quadrupole_coupling_size_MHz": 115, "highest_NQR_line_MHz": 17.6}, "In2": {"Vzz_1e21_V_per_m2": 4.96, "asymmetry": 0.04, "isotope": "115In", "quadrupole_coupling_size_MHz": 92.6, "highest_NQR_line_MHz": 15.4}, "In3": {"Vzz_1e21_V_per_m2": 5.02, "asymmetry": 0.99, "isotope": "115In", "quadrupole_coupling_size_MHz": 93.6, "highest_NQR_line_MHz": 14.3}, "Ga1": {"Vzz_1e21_V_per_m2": 3.71, "asymmetry": 0.86, "Vzz_axis": "at 77° to its shortest bond (to Ga)", "isotope": "69Ga", "quadrupole_coupling_size_MHz": 15.3, "highest_NQR_line_MHz": 8.54}, "Ga2": {"Vzz_1e21_V_per_m2": -2.55, "asymmetry": 0.51, "Vzz_axis": "towards a neighbouring Ga", "isotope": "69Ga", "quadrupole_coupling_size_MHz": 10.5, "highest_NQR_line_MHz": 5.49}}}, "ground_state": {"method": "r²SCAN", "program": "dft", "energy_above_hull_meV_per_atom": 66, "magnetic_order": "none"}, "notes_on_the_results": {"notes": ["At Ga1, a coarser mesh of k-points changes the gradient by 5%.", "By Löwdin's projections, Ga1's p orbital along the axis of Vzz holds 0.59 electrons, and the two across it 0.67 each on average; Ga2's p orbital along the axis of Vzz holds 0.69 electrons, and the two across it 0.64 each on average. These counts move charge from anions to cations, so they compare only between sites with like neighbours, and to about 0.03 electron. In our tests an imbalance of under 0.2 electron followed the gradient poorly.", "At In1, In2 and In3, a coarser mesh of k-points may change the gradient by up to a quarter, or by 0.04 × 10²¹ V/m² where it is small.", "Where the asymmetry is near 1, Vzz's sign and axis say little."]}, "run_times": {"this_property": ["r²SCAN single point with electric field gradients, 2 runs (11 atoms): 15 s (448 k-points) and 39 s (768 k-points) on 16 vCPUs (Intel Xeon).", "r²SCAN single point (11 atoms, 448 k-points): 16 s on 16 vCPUs (AMD EPYC).", "Together these used 19 vCPU-minutes."]}}